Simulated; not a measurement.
{"series": "The resistance that guests add to the Σ3 (111)[1-10] symmetric tilt boundary of Mo (bcc)", "what_changes": "the guest", "about": "These values are gathered from the members' own records, and the series may have further members that aren't given here. A pair of members is compared in the methods that have both. The methods disagree on it if two put it in opposite orders, each by more than any stated margin, and it's otherwise too close to tell if one is within that margin. Signs are counted likewise. A percentage is null where the mean size is within the margin. Agreement between methods doesn't show that they're right.", "quantities": [{"quantity": "the added specific resistance at 1.45 guests per nm², in fΩ m²", "methods_and_checks": [{"for": ["Ag", "Al", "B", "C", "Cl", "Cu", "F", "H", "Mg", "N", "Ni", "O", "P", "Ru", "S", "Sc", "Si", "Sn", "Ta", "Ti", "W", "Zn"], "about": "Landauer transmission from plane-wave DFT, in r²SCAN, PBEsol and LAK (the meta-GGA of Lebeda, Aschebrock and Kümmel), across one flat, ordered boundary that r²SCAN relaxed from potentials' proposals. The resistance leaves out the perfect crystals' ballistic one. We found no usable measurement of what a known amount of an impurity adds to a boundary's resistance. On elemental metals' clean boundaries this method missed its lab check, as in earlier studies, since real polycrystals resisted up to several times as much. The guests are an ordered array, relaxed from the lowest site that a dilute search found."}, {"for": ["Mn"], "about": "The resistance leaves out the perfect crystals' ballistic one. We found no usable measurement of what a known amount of an impurity adds to a boundary's resistance. On elemental metals' clean boundaries this method missed its lab check, as in earlier studies, since real polycrystals resisted up to several times as much. The guests are an ordered array, relaxed from the lowest site that a dilute search found."}], "members": [{"member": "Ag", "note": "The clean boundary has 0.787 fΩ m² in r²SCAN. In r²SCAN and PBEsol and LAK this cell or the clean one lacks the second, refined self-consistent run, so their difference is less sure.", "r²SCAN": -0.008, "PBEsol": 0.0, "LAK": 0.004}, {"member": "Al", "note": "The clean boundary has 0.787 fΩ m² in r²SCAN. In r²SCAN and PBEsol and LAK this cell or the clean one lacks the second, refined self-consistent run, so their difference is less sure.", "r²SCAN": 0.044, "PBEsol": 0.043, "LAK": 0.058}, {"member": "B", "note": "The clean boundary has 0.785 fΩ m² in r²SCAN. In LAK this cell or the clean one lacks the second, refined self-consistent run, so their difference is less sure.", "r²SCAN": -0.003, "PBEsol": -0.004, "LAK": 0.013}, {"member": "C", "note": "The clean boundary has 0.787 fΩ m² in r²SCAN. In r²SCAN and PBEsol and LAK this cell or the clean one lacks the second, refined self-consistent run, so their difference is less sure.", "r²SCAN": 0.055, "PBEsol": 0.052, "LAK": 0.064}, {"member": "Cl", "note": "The clean boundary has 0.787 fΩ m² in r²SCAN. In r²SCAN and PBEsol and LAK this cell or the clean one lacks the second, refined self-consistent run, so their difference is less sure.", "r²SCAN": 0.086, "PBEsol": 0.068, "LAK": 0.108}, {"member": "Cu", "note": "The clean boundary has 0.787 fΩ m² in r²SCAN. In r²SCAN and PBEsol and LAK this cell or the clean one lacks the second, refined self-consistent run, so their difference is less sure.", "r²SCAN": 0.001, "PBEsol": -0.006, "LAK": 0.008}, {"member": "F", "note": "The clean boundary has 0.785 fΩ m² in r²SCAN. In r²SCAN and PBEsol and LAK this cell or the clean one lacks the second, refined self-consistent run, so their difference is less sure.", "r²SCAN": 0.039, "PBEsol": 0.032, "LAK": 0.049}, {"member": "H", "note": "The clean boundary has 0.784 fΩ m² in r²SCAN. In r²SCAN and LAK this cell or the clean one lacks the second, refined self-consistent run, so their difference is less sure.", "r²SCAN": 0.056, "PBEsol": 0.053, "LAK": 0.062}, {"member": "Mg", "note": "The clean boundary has 0.787 fΩ m² in r²SCAN. In r²SCAN and PBEsol and LAK this cell or the clean one lacks the second, refined self-consistent run, so their difference is less sure.", "r²SCAN": 0.023, "PBEsol": 0.026, "LAK": 0.027}, {"member": "Mn", "r²SCAN": 0.009, "PBEsol": -0.002, "LDA": -0.001}, {"member": "N", "note": "The clean boundary has 0.784 fΩ m² in r²SCAN. In r²SCAN and PBEsol and LAK this cell or the clean one lacks the second, refined self-consistent run, so their difference is less sure.", "r²SCAN": 0.048, "PBEsol": 0.043, "LAK": 0.058}, {"member": "Ni", "note": "The clean boundary has 0.785 fΩ m² in r²SCAN. In LAK this cell or the clean one lacks the second, refined self-consistent run, so their difference is less sure.", "r²SCAN": -0.008, "PBEsol": -0.015, "LAK": 0.002}, {"member": "O", "note": "The clean boundary has 0.783 fΩ m² in r²SCAN. In r²SCAN and PBEsol and LAK this cell or the clean one lacks the second, refined self-consistent run, so their difference is less sure.", "r²SCAN": 0.043, "PBEsol": 0.036, "LAK": 0.054}, {"member": "P", "note": "The clean boundary has 0.787 fΩ m² in r²SCAN. The dilute search set a lower form aside, since the host changed in it or the guest left. In r²SCAN and PBEsol and LAK this cell or the clean one lacks the second, refined self-consistent run, so their difference is less sure.", "r²SCAN": 0.041, "PBEsol": 0.027, "LAK": 0.057}, {"member": "Ru", "note": "The clean boundary has 0.787 fΩ m² in r²SCAN. In r²SCAN and PBEsol and LAK this cell or the clean one lacks the second, refined self-consistent run, so their difference is less sure.", "r²SCAN": 0.073, "PBEsol": 0.065, "LAK": 0.089}, {"member": "S", "note": "The clean boundary has 0.787 fΩ m² in r²SCAN. The dilute search set a lower form aside, since the host changed in it or the guest left. In r²SCAN and PBEsol and LAK this cell or the clean one lacks the second, refined self-consistent run, so their difference is less sure.", "r²SCAN": 0.055, "PBEsol": 0.036, "LAK": 0.075}, {"member": "Sc", "note": "The clean boundary has 0.787 fΩ m² in r²SCAN. In r²SCAN and PBEsol and LAK this cell or the clean one lacks the second, refined self-consistent run, so their difference is less sure.", "r²SCAN": -0.003, "PBEsol": 0.0, "LAK": -0.001}, {"member": "Si", "note": "The clean boundary has 0.785 fΩ m² in r²SCAN.", "r²SCAN": 0.111, "PBEsol": 0.093, "LAK": 0.139}, {"member": "Sn", "note": "The clean boundary has 0.787 fΩ m² in r²SCAN. In r²SCAN and PBEsol and LAK this cell or the clean one lacks the second, refined self-consistent run, so their difference is less sure.", "r²SCAN": 0.076, "PBEsol": 0.077, "LAK": 0.084}, {"member": "Ta", "note": "The clean boundary has 0.787 fΩ m² in r²SCAN. In r²SCAN the guest hardly binds to this boundary, if at all, so it wouldn't gather there. Its site lies 1.8 Å from the plane. In r²SCAN and PBEsol and LAK this cell or the clean one lacks the second, refined self-consistent run, so their difference is less sure.", "r²SCAN": 0.002, "PBEsol": 0.008, "LAK": 0.006}, {"member": "Ti", "note": "The clean boundary has 0.787 fΩ m² in r²SCAN. In r²SCAN the guest hardly binds to this boundary, if at all, so it wouldn't gather there. Its site lies 1.8 Å from the plane. In r²SCAN and PBEsol and LAK this cell or the clean one lacks the second, refined self-consistent run, so their difference is less sure.", "r²SCAN": -0.009, "PBEsol": -0.013, "LAK": 0.0}, {"member": "W", "note": "The clean boundary has 0.787 fΩ m² in r²SCAN. In r²SCAN the guest hardly binds to this boundary, if at all, so it wouldn't gather there. Its site lies 2.8 Å from the plane, inside a grain. In r²SCAN and PBEsol and LAK this cell or the clean one lacks the second, refined self-consistent run, so their difference is less sure.", "r²SCAN": 0.007, "PBEsol": 0.01, "LAK": 0.008}, {"member": "Zn", "note": "The clean boundary has 0.787 fΩ m² in r²SCAN. In r²SCAN and PBEsol and LAK this cell or the clean one lacks the second, refined self-consistent run, so their difference is less sure.", "r²SCAN": 0.044, "PBEsol": 0.035, "LAK": 0.054}], "agreement": {"margin": 0.024, "PBEsol against r²SCAN": {"on_each_member's_sign": {"agree": 13, "disagree": 0, "too_close_to_tell": 10}, "on_each_pair's_order": {"agree": 152, "disagree": 0, "too_close_to_tell": 101}, "mean_difference": -0.00513, "mean_absolute_difference_as_percent_of_the_mean_size": 19.7, "mean_absolute_difference_in_changes_between_members_as_percent_of_their_mean_size": 22.3}, "LAK against r²SCAN": {"on_each_member's_sign": {"agree": 13, "disagree": 0, "too_close_to_tell": 9}, "on_each_pair's_order": {"agree": 148, "disagree": 0, "too_close_to_tell": 83}, "mean_difference": 0.0111, "mean_absolute_difference_as_percent_of_the_mean_size": 29.3, "mean_absolute_difference_in_changes_between_members_as_percent_of_their_mean_size": 18.8}}}, {"quantity": "the added specific resistance at 2.91 guests per nm², in fΩ m²", "methods_and_checks": [{"for": ["Ag", "Al", "B", "C", "Cl", "Cu", "F", "H", "Mg", "N", "Ni", "O", "P", "Ru", "S", "Sc", "Si", "Sn", "Ta", "Ti", "W", "Zn"], "about": "Landauer transmission from plane-wave DFT, in r²SCAN, PBEsol and LAK (the meta-GGA of Lebeda, Aschebrock and Kümmel), across one flat, ordered boundary that r²SCAN relaxed from potentials' proposals. The resistance leaves out the perfect crystals' ballistic one. We found no usable measurement of what a known amount of an impurity adds to a boundary's resistance. On elemental metals' clean boundaries this method missed its lab check, as in earlier studies, since real polycrystals resisted up to several times as much. The guests are an ordered array, relaxed from the lowest site that a dilute search found."}, {"for": ["Mn"], "about": "The resistance leaves out the perfect crystals' ballistic one. We found no usable measurement of what a known amount of an impurity adds to a boundary's resistance. On elemental metals' clean boundaries this method missed its lab check, as in earlier studies, since real polycrystals resisted up to several times as much. The guests are an ordered array, relaxed from the lowest site that a dilute search found."}], "members": [{"member": "Ag", "note": "The clean boundary has 0.787 fΩ m² in r²SCAN. In r²SCAN and PBEsol and LAK this cell or the clean one lacks the second, refined self-consistent run, so their difference is less sure.", "r²SCAN": 0.228, "PBEsol": 0.191, "LAK": 0.279}, {"member": "Al", "note": "The clean boundary has 0.787 fΩ m² in r²SCAN. In r²SCAN and PBEsol and LAK this cell or the clean one lacks the second, refined self-consistent run, so their difference is less sure.", "r²SCAN": 0.135, "PBEsol": 0.108, "LAK": 0.189}, {"member": "B", "note": "The clean boundary has 0.785 fΩ m² in r²SCAN.", "r²SCAN": 0.008, "PBEsol": 0.006, "LAK": 0.015}, {"member": "C", "note": "The clean boundary has 0.787 fΩ m² in r²SCAN. In r²SCAN and PBEsol and LAK this cell or the clean one lacks the second, refined self-consistent run, so their difference is less sure.", "r²SCAN": 0.065, "PBEsol": 0.054, "LAK": 0.094}, {"member": "Cl", "note": "The clean boundary has 0.787 fΩ m² in r²SCAN. From its start at the searched site the grains slid by 0.6 Å, and neighbours' distances changed by up to 0.6 Å. So the boundary has changed its form, and the added resistance includes that. In r²SCAN and PBEsol and LAK this cell or the clean one lacks the second, refined self-consistent run, so their difference is less sure.", "r²SCAN": 0.209, "PBEsol": 0.17, "LAK": 0.248}, {"member": "Cu", "note": "The clean boundary has 0.787 fΩ m² in r²SCAN. In r²SCAN and PBEsol and LAK this cell or the clean one lacks the second, refined self-consistent run, so their difference is less sure.", "r²SCAN": 0.027, "PBEsol": 0.013, "LAK": 0.042}, {"member": "F", "note": "The clean boundary has 0.785 fΩ m² in r²SCAN. In r²SCAN and PBEsol and LAK this cell or the clean one lacks the second, refined self-consistent run, so their difference is less sure.", "r²SCAN": 0.085, "PBEsol": 0.078, "LAK": 0.095}, {"member": "H", "note": "The clean boundary has 0.784 fΩ m² in r²SCAN.", "r²SCAN": 0.082, "PBEsol": 0.082, "LAK": 0.092}, {"member": "Mg", "note": "The clean boundary has 0.787 fΩ m² in r²SCAN. The methods differ by more than twofold on what the guest adds, so its size is unsettled. In r²SCAN and PBEsol and LAK this cell or the clean one lacks the second, refined self-consistent run, so their difference is less sure.", "r²SCAN": 0.135, "PBEsol": 0.097, "LAK": 0.204}, {"member": "Mn", "r²SCAN": 0.041, "PBEsol": 0.049, "LDA": 0.05}, {"member": "N", "note": "The clean boundary has 0.784 fΩ m² in r²SCAN.", "r²SCAN": 0.016, "PBEsol": -0.001, "LAK": 0.041}, {"member": "Ni", "note": "The clean boundary has 0.785 fΩ m² in r²SCAN.", "r²SCAN": 0.022, "PBEsol": 0.013, "LAK": 0.037}, {"member": "O", "note": "The clean boundary has 0.783 fΩ m² in r²SCAN. In r²SCAN: the program didn't reach its target for the k-points.", "r²SCAN": -0.006, "PBEsol": -0.011, "LAK": 0.006}, {"member": "P", "note": "The clean boundary has 0.787 fΩ m² in r²SCAN. The dilute search set a lower form aside, since the host changed in it or the guest left. In r²SCAN and PBEsol and LAK this cell or the clean one lacks the second, refined self-consistent run, so their difference is less sure.", "r²SCAN": 0.085, "PBEsol": 0.076, "LAK": 0.097}, {"member": "Ru", "note": "The clean boundary has 0.787 fΩ m² in r²SCAN. In r²SCAN and PBEsol and LAK this cell or the clean one lacks the second, refined self-consistent run, so their difference is less sure.", "r²SCAN": 0.15, "PBEsol": 0.132, "LAK": 0.175}, {"member": "S", "note": "The clean boundary has 0.787 fΩ m² in r²SCAN. The dilute search set a lower form aside, since the host changed in it or the guest left. In r²SCAN and PBEsol and LAK this cell or the clean one lacks the second, refined self-consistent run, so their difference is less sure.", "r²SCAN": 0.194, "PBEsol": 0.175, "LAK": 0.225}, {"member": "Sc", "note": "The clean boundary has 0.787 fΩ m² in r²SCAN. In r²SCAN and PBEsol and LAK this cell or the clean one lacks the second, refined self-consistent run, so their difference is less sure.", "r²SCAN": 0.073, "PBEsol": 0.069, "LAK": 0.088}, {"member": "Si", "note": "The clean boundary has 0.785 fΩ m² in r²SCAN.", "r²SCAN": 0.198, "PBEsol": 0.169, "LAK": 0.244}, {"member": "Sn", "note": "The clean boundary has 0.787 fΩ m² in r²SCAN. In r²SCAN and PBEsol and LAK this cell or the clean one lacks the second, refined self-consistent run, so their difference is less sure.", "r²SCAN": 0.186, "PBEsol": 0.177, "LAK": 0.203}, {"member": "Ta", "note": "The clean boundary has 0.787 fΩ m² in r²SCAN. In r²SCAN the guest hardly binds to this boundary, if at all, so it wouldn't gather there. Its site lies 1.8 Å from the plane. In r²SCAN and PBEsol and LAK this cell or the clean one lacks the second, refined self-consistent run, so their difference is less sure.", "r²SCAN": 0.019, "PBEsol": 0.013, "LAK": 0.033}, {"member": "Ti", "note": "The clean boundary has 0.787 fΩ m² in r²SCAN. In r²SCAN the guest hardly binds to this boundary, if at all, so it wouldn't gather there. Its site lies 1.8 Å from the plane. In r²SCAN and PBEsol and LAK this cell or the clean one lacks the second, refined self-consistent run, so their difference is less sure.", "r²SCAN": 0.017, "PBEsol": 0.006, "LAK": 0.04}, {"member": "W", "note": "The clean boundary has 0.787 fΩ m² in r²SCAN. In r²SCAN the guest hardly binds to this boundary, if at all, so it wouldn't gather there. Its site lies 2.8 Å from the plane, inside a grain. In r²SCAN and PBEsol and LAK this cell or the clean one lacks the second, refined self-consistent run, so their difference is less sure.", "r²SCAN": 0.011, "PBEsol": 0.013, "LAK": 0.014}, {"member": "Zn", "note": "The clean boundary has 0.787 fΩ m² in r²SCAN. In r²SCAN and PBEsol and LAK this cell or the clean one lacks the second, refined self-consistent run, so their difference is less sure. In the transmission's longer slab r²SCAN leaves a force of 0.10 eV/Å on a relaxed atom.", "r²SCAN": 0.074, "PBEsol": 0.054, "LAK": 0.101}], "agreement": {"margin": 0.024, "PBEsol against r²SCAN": {"on_each_member's_sign": {"agree": 15, "disagree": 0, "too_close_to_tell": 8}, "on_each_pair's_order": {"agree": 187, "disagree": 0, "too_close_to_tell": 66}, "mean_difference": -0.014, "mean_absolute_difference_as_percent_of_the_mean_size": 16.5, "mean_absolute_difference_in_changes_between_members_as_percent_of_their_mean_size": 17.2}, "LAK against r²SCAN": {"on_each_member's_sign": {"agree": 15, "disagree": 0, "too_close_to_tell": 7}, "on_each_pair's_order": {"agree": 178, "disagree": 0, "too_close_to_tell": 53}, "mean_difference": 0.025, "mean_absolute_difference_as_percent_of_the_mean_size": 27.1, "mean_absolute_difference_in_changes_between_members_as_percent_of_their_mean_size": 21.8}}}, {"quantity": "the added specific resistance at 5.82 guests per nm², in fΩ m²", "methods_and_checks": [{"for": ["Ag", "Al", "B", "C", "Cl", "Cu", "F", "H", "Mg", "N", "Ni", "O", "P", "Ru", "S", "Sc", "Si", "Sn", "Ta", "Ti", "W", "Zn"], "about": "Landauer transmission from plane-wave DFT, in r²SCAN, PBEsol and LAK (the meta-GGA of Lebeda, Aschebrock and Kümmel), across one flat, ordered boundary that r²SCAN relaxed from potentials' proposals. The resistance leaves out the perfect crystals' ballistic one. We found no usable measurement of what a known amount of an impurity adds to a boundary's resistance. On elemental metals' clean boundaries this method missed its lab check, as in earlier studies, since real polycrystals resisted up to several times as much. The guests are an ordered array, relaxed from the lowest site that a dilute search found."}, {"for": ["Mn"], "about": "The resistance leaves out the perfect crystals' ballistic one. We found no usable measurement of what a known amount of an impurity adds to a boundary's resistance. On elemental metals' clean boundaries this method missed its lab check, as in earlier studies, since real polycrystals resisted up to several times as much. The guests are an ordered array, relaxed from the lowest site that a dilute search found."}], "members": [{"member": "Ag", "note": "The clean boundary has 0.787 fΩ m² in r²SCAN. In r²SCAN and PBEsol and LAK this cell or the clean one lacks the second, refined self-consistent run, so their difference is less sure.", "r²SCAN": 0.553, "PBEsol": 0.541, "LAK": 0.619}, {"member": "Al", "note": "The clean boundary has 0.787 fΩ m² in r²SCAN. In r²SCAN and PBEsol and LAK this cell or the clean one lacks the second, refined self-consistent run, so their difference is less sure.", "r²SCAN": 0.602, "PBEsol": 0.573, "LAK": 0.664}, {"member": "B", "note": "The clean boundary has 0.785 fΩ m² in r²SCAN.", "r²SCAN": -0.014, "PBEsol": -0.005, "LAK": -0.024}, {"member": "C", "note": "The clean boundary has 0.787 fΩ m² in r²SCAN. In r²SCAN and PBEsol and LAK this cell or the clean one lacks the second, refined self-consistent run, so their difference is less sure.", "r²SCAN": 0.329, "PBEsol": 0.288, "LAK": 0.394}, {"member": "Cl", "note": "The clean boundary has 0.787 fΩ m² in r²SCAN. From its start at the searched site the grains slid by 1.3 Å, and neighbours' distances changed by up to 1.1 Å. So the boundary has changed its form, and the added resistance includes that. In r²SCAN and PBEsol and LAK this cell or the clean one lacks the second, refined self-consistent run, so their difference is less sure. In the transmission's longer slab r²SCAN leaves a force of 0.10 eV/Å on a relaxed atom.", "r²SCAN": 0.525, "PBEsol": 0.483, "LAK": 0.579}, {"member": "Cu", "note": "The clean boundary has 0.787 fΩ m² in r²SCAN. In r²SCAN and PBEsol and LAK this cell or the clean one lacks the second, refined self-consistent run, so their difference is less sure.", "r²SCAN": -0.156, "PBEsol": -0.154, "LAK": -0.159}, {"member": "F", "note": "The clean boundary has 0.785 fΩ m² in r²SCAN. In r²SCAN and PBEsol and LAK this cell or the clean one lacks the second, refined self-consistent run, so their difference is less sure. In the transmission's longer slab r²SCAN leaves a force of 0.10 eV/Å on a relaxed atom.", "r²SCAN": 0.197, "PBEsol": 0.214, "LAK": 0.228}, {"member": "H", "note": "The clean boundary has 0.784 fΩ m² in r²SCAN.", "r²SCAN": 0.12, "PBEsol": 0.126, "LAK": 0.122}, {"member": "Mg", "note": "The clean boundary has 0.787 fΩ m² in r²SCAN. In r²SCAN and PBEsol and LAK this cell or the clean one lacks the second, refined self-consistent run, so their difference is less sure.", "r²SCAN": 0.825, "PBEsol": 0.75, "LAK": 0.937}, {"member": "Mn", "r²SCAN": 0.104, "PBEsol": 0.34, "LDA": 0.332}, {"member": "N", "note": "The clean boundary has 0.784 fΩ m² in r²SCAN.", "r²SCAN": 0.343, "PBEsol": 0.274, "LAK": 0.432}, {"member": "Ni", "note": "The clean boundary has 0.785 fΩ m² in r²SCAN.", "r²SCAN": -0.141, "PBEsol": -0.146, "LAK": -0.139}, {"member": "O", "note": "The clean boundary has 0.783 fΩ m² in r²SCAN.", "r²SCAN": 0.165, "PBEsol": 0.123, "LAK": 0.225}, {"member": "P", "note": "The clean boundary has 0.787 fΩ m² in r²SCAN. The dilute search set a lower form aside, since the host changed in it or the guest left. From its start at the searched site the grains slid by 0.7 Å, and neighbours' distances changed by up to 0.7 Å. So the boundary has changed its form, and the added resistance includes that. In r²SCAN and PBEsol and LAK this cell or the clean one lacks the second, refined self-consistent run, so their difference is less sure. In the transmission's longer slab r²SCAN leaves a force of 0.11 eV/Å on a relaxed atom.", "r²SCAN": 0.404, "PBEsol": 0.349, "LAK": 0.471}, {"member": "Ru", "note": "The clean boundary has 0.787 fΩ m² in r²SCAN. In r²SCAN and PBEsol and LAK this cell or the clean one lacks the second, refined self-consistent run, so their difference is less sure.", "r²SCAN": 0.462, "PBEsol": 0.399, "LAK": 0.553}, {"member": "S", "note": "The clean boundary has 0.787 fΩ m² in r²SCAN. The dilute search set a lower form aside, since the host changed in it or the guest left. From its start at the searched site the grains slid by 1.0 Å, and neighbours' distances changed by up to 1.4 Å. So the boundary has changed its form, and the added resistance includes that. In r²SCAN and PBEsol and LAK this cell or the clean one lacks the second, refined self-consistent run, so their difference is less sure. In the transmission's longer slab r²SCAN leaves a force of 0.11 eV/Å on a relaxed atom.", "r²SCAN": 0.512, "PBEsol": 0.444, "LAK": 0.6}, {"member": "Sc", "note": "The clean boundary has 0.787 fΩ m² in r²SCAN. In r²SCAN and PBEsol and LAK this cell or the clean one lacks the second, refined self-consistent run, so their difference is less sure.", "r²SCAN": 0.613, "PBEsol": 0.543, "LAK": 0.705}, {"member": "Si", "note": "The clean boundary has 0.785 fΩ m² in r²SCAN. In the transmission's longer slab r²SCAN leaves a force of 0.12 eV/Å on a relaxed atom.", "r²SCAN": 0.745, "PBEsol": 0.617, "LAK": 0.904}, {"member": "Sn", "note": "The clean boundary has 0.787 fΩ m² in r²SCAN. In r²SCAN and PBEsol and LAK this cell or the clean one lacks the second, refined self-consistent run, so their difference is less sure.", "r²SCAN": 1.14, "PBEsol": 1.02, "LAK": 1.31}, {"member": "Ta", "note": "The clean boundary has 0.787 fΩ m² in r²SCAN. In r²SCAN the guest hardly binds to this boundary, if at all, so it wouldn't gather there. Its site lies 1.8 Å from the plane. The methods differ by more than twofold on what the guest adds, so its size is unsettled. In r²SCAN and PBEsol and LAK this cell or the clean one lacks the second, refined self-consistent run, so their difference is less sure.", "r²SCAN": 0.057, "PBEsol": 0.035, "LAK": 0.09}, {"member": "Ti", "note": "The clean boundary has 0.787 fΩ m² in r²SCAN. In r²SCAN the guest hardly binds to this boundary, if at all, so it wouldn't gather there. Its site lies 1.8 Å from the plane. The methods differ by more than twofold on what the guest adds, so its size is unsettled. In r²SCAN and PBEsol and LAK this cell or the clean one lacks the second, refined self-consistent run, so their difference is less sure.", "r²SCAN": 0.122, "PBEsol": 0.077, "LAK": 0.195}, {"member": "W", "note": "The clean boundary has 0.787 fΩ m² in r²SCAN. In r²SCAN the guest hardly binds to this boundary, if at all, so it wouldn't gather there. Its site lies 2.8 Å from the plane, inside a grain. In r²SCAN and PBEsol and LAK this cell or the clean one lacks the second, refined self-consistent run, so their difference is less sure.", "r²SCAN": 0.04, "PBEsol": 0.039, "LAK": 0.047}, {"member": "Zn", "note": "The clean boundary has 0.787 fΩ m² in r²SCAN. From its start at the searched site the grains slid by 0.3 Å, and neighbours' distances changed by up to 0.9 Å. So the boundary has changed its form, and the added resistance includes that. The methods differ by more than twofold on what the guest adds, so its size is unsettled. In r²SCAN and PBEsol and LAK this cell or the clean one lacks the second, refined self-consistent run, so their difference is less sure. In the transmission's longer slab r²SCAN leaves a force of 0.10 eV/Å on a relaxed atom. An atom moved by 0.6 Å in the last relaxation, so this form differs from the bicrystal's.", "r²SCAN": 0.065, "PBEsol": 0.01, "LAK": 0.158}], "agreement": {"margin": 0.024, "PBEsol against r²SCAN": {"on_each_member's_sign": {"agree": 21, "disagree": 0, "too_close_to_tell": 2}, "on_each_pair's_order": {"agree": 235, "disagree": 5, "too_close_to_tell": 13}, "mean_difference": -0.0292, "mean_absolute_difference_as_percent_of_the_mean_size": 14.7, "mean_absolute_difference_in_changes_between_members_as_percent_of_their_mean_size": 17.4}, "LAK against r²SCAN": {"on_each_member's_sign": {"agree": 21, "disagree": 0, "too_close_to_tell": 1}, "on_each_pair's_order": {"agree": 221, "disagree": 1, "too_close_to_tell": 9}, "mean_difference": 0.0638, "mean_absolute_difference_as_percent_of_the_mean_size": 17.6, "mean_absolute_difference_in_changes_between_members_as_percent_of_their_mean_size": 14.4}}}]}